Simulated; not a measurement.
{"formula": "Ta2RuPt", "space_group": "P4/mmm", "property": "plasma frequency and Fermi velocity", "method": {"name": "r²SCAN", "program": "The DFT code and BoltzTraP2 26.3.1", "known_error": "In our tests on 28 metals, its plasma frequencies missed the measured ones by 13% in the median and were mostly too high, most of all in the magnets Fe and FeSn, at 1.7 and 2.6 times the measured."}, "notes": ["BoltzTraP2 interpolated the bands from 294 irreducible k-points. The sums over the Fermi surface are at 300 K, without spin–orbit coupling. The plasma frequency is Drude's, unscreened. All electrons are taken to have one mean free path λ, which isn't calculated. Correlations that make electrons heavier are left out."], "structure": {"cell": {"a": 4.065, "c": 3.851}, "sites": [["Ta", "2e", 0, 0.5, 0.5], ["Ru", "1a", 0, 0, 0], ["Pt", "1c", 0.5, 0.5, 0]], "relaxed_in": "r²SCAN", "starting_structure": "a calculated one from the Alexandria database"}, "values": {"plasma_frequency_eV": 6.97, "rms_fermi_velocity_1e5_m_per_s": 6.45, "resistivity_times_mean_free_path_1e-16_ohm_m2": 6.83, "lowest_plasma_frequency_eV": 6.89, "highest_plasma_frequency_eV": 7.12, "resistivity_times_mean_free_path_along_best_axis_1e-16_ohm_m2": 6.75, "resistivity_times_mean_free_path_along_worst_axis_1e-16_ohm_m2": 6.87}, "ground_state": {"method": "r²SCAN", "program": "dft", "energy_above_hull_meV_per_atom": 49, "magnetic_order": "none"}, "notes_on_the_results": {"notes": ["The plasma frequency is 6.89 eV in the ab plane and 7.12 along c, with a root mean square of 6.97. On their own k-mesh, these sums have 0.71 states per eV and atom at the Fermi level.", "The resistivity times λ is 6.87 × 10⁻¹⁶ Ω m² in the ab plane and 6.75 along c, with a harmonic mean of 6.83."]}, "run_times": {"this_property": ["r²SCAN single point with band energies, 3 runs (4 atoms, 686 k-points): from 10 s (bands at 294 k-points) to 43 s (bands at 320 k-points) on 4 vCPUs (Intel Xeon), summing to 64 s.", "BoltzTraP2, band interpolation and Boltzmann transport, 2 runs (4 atoms, 6 bands): 13 s (120 irreducible k-points) and 14 s (294 irreducible k-points) on 4 vCPUs (AMD EPYC).", "Together these used 6.1 vCPU-minutes."]}}